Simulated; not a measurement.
{"formula": "SrCa2CuF8", "space_group": "P-1", "property": "lattice thermal conductivity", "of": {"temperature_K": 300}, "method": {"name": "the phonons' Boltzmann equation with three-phonon, four-phonon and isotope scattering but none by spins, and wave-like tunnelling between branches, on forces from r²SCAN", "program": "The DFT code, phono3py 4.13 and FourPhonon 1.3, with our own scripts for the force constants", "known_error": "In our test of r²SCAN near 300 K on 7 crystals with such strongly damped phonons, it was typically a factor of 1.4 from the measured value, and mostly too low. None of those was a metal or a magnet, or held hydrogen."}, "notes": ["Sr and Ca are ordered here on sites with like surroundings, over which a real sample may mix them at random. The conductivity is the ordered model's. Scattering by disorder is left out, so the disordered alloy's may be several times lower, above all where it mixes unlike masses.", "The conductivity is a mean over directions, for the perfect lattice as it is at 0 K, whether or not that survives to this temperature.", "The force constants were fitted to the forces in 142 randomly displaced supercells, with Born charges found by perturbation theory with PBEsol+U, on the crystal as relaxed in that, with a U of 7 eV on Cu.", "The forces are those of the ferromagnetic state that was calculated, at 0 K. Heat that the spins carry is left out, and so is their scattering of phonons. That scattering would lower the lattice's part, above all where the spins are disordered. In our test at 300 K, MnF₂, MnO and MnTe, and NiO and Fe₂O₃ with a U, came out at 0.7 to 1.4 times their measured conductivities, but Cr₂O₃ at 3.4 times.", "The strongest bonds set the cubic forces' share, which says little of a loosely held atom.", "The carriers' medians are weighted by the heat that each mode carries, and that of the free path needn't be the product of the other two. These medians follow whichever modes still carry the heat, so more scattering can raise them.", "Branches are counted from the lowest at each wavevector.", "The phonons' mesh has 693 wavevectors, and a listed mode's share of the heat is that of all its equivalent wavevectors together. The modes nearest Γ also stand for the longer waves that the mesh misses, so their shares, and those of the lowest frequencies, depend on the mesh. The four-phonon rates are sampled at random, so the lifetime and share of a mode that is scattered mostly that way can be far off.", "Tunnelling between branches is in the conductivity, and is left out of the shares of the heat and of the medians.", "An element's sites are numbered in the order in which the structure lists them.", "The heat capacity and the diffusivity too are the vibrations' alone.", "Wavevectors q are in the reciprocal axes of the conventional cell.", "The remaining notes are on the crystal's structure and ground state.", "r²SCAN can choose the wrong magnetic order, or give one to a crystal that really has none."], "caution": "Some of these results are doubtful; see the notes after them.", "structure": {"cell": {"a": 3.951, "b": 5.484, "c": 7.743, "alpha": 84.61, "beta": 88.91, "gamma": 85.35}, "sites": [["Sr", "1a", 0, 0, 0], ["Ca", "2i", 0.489, 0.4789, 0.2587], ["Cu", "1b", 0, 0, 0.5], ["F", "2i", 0.033, 0.3254, 0.7625], ["F", "2i", 0.0556, 0.1805, 0.2841], ["F", "2i", 0.3959, 0.7649, 0.4794], ["F", "2i", 0.506, 0.7377, 0.9827]], "relaxed_in": "r²SCAN", "starting_structure": "a calculated one from the Alexandria database"}, "values": {"conductivity_W_per_m_K": 1.8, "conductivity_by_axis_W_per_m_K": {"a": 1.6, "b": 1.8, "c": 1.8}, "principal_conductivities_W_per_m_K": [1.6, 1.6, 2.1], "isotopically_pure_conductivity_W_per_m_K": 1.8, "conductivity_in_100_nm_grains_W_per_m_K": 1.6, "conductivity_by_axis_within_one_100_nm_grain_W_per_m_K": {"a": 1.5, "b": 1.6, "c": 1.6}, "frequency_below_which_heat_is_carried_in_100_nm_grains_cm-1": {"50%": 68, "90%": 263}, "percent_of_heat_by_the_lowest_three_branches_in_100_nm_grains": 60, "lattice_thermal_diffusivity_mm2_per_s": 0.68, "isochoric_heat_capacity_MJ_per_m3_K": 2.62, "heat_carriers": {"median_free_path_nm": 6.7, "median_speed_km_per_s": 2.6, "median_lifetime_ps": 2.3, "percent_of_heat_capacity_that_carries_half_the_heat": 1.0}, "frequency_below_which_heat_is_carried_cm-1": {"50%": 60, "90%": 241}, "percent_of_heat_by_frequency_cm-1": {"0 to 50": 40, "50 to 100": 30, "100 to 150": 11, "150 to 200": 7, "200 to 250": 4, "250 to 300": 3, "300 to 350": 2, "over 350": 4}, "percent_of_heat_by_branch": {"1": 15, "2": 32, "3": 19, "4": 3, "5": 3, "6": 3, "7 to 36": 26}, "modes_that_carry_the_most_heat": [{"branch": 3, "at": "q = (0, 1/9, 0)", "equivalent_wavevectors": 2, "frequency_cm-1": 38, "speed_km_per_s": 5.5, "lifetime_ps": 9.0, "percent_of_heat": 2.8}, {"branch": 3, "at": "q = (0, 0, 1/7)", "equivalent_wavevectors": 2, "frequency_cm-1": 31, "speed_km_per_s": 4.9, "lifetime_ps": 11, "percent_of_heat": 2.4}, {"branch": 2, "at": "q = (0, 0, 1/7)", "equivalent_wavevectors": 2, "frequency_cm-1": 20, "speed_km_per_s": 3.3, "lifetime_ps": 21, "percent_of_heat": 2.1}, {"branch": 2, "at": "q = (1/11, 0, 0)", "equivalent_wavevectors": 2, "frequency_cm-1": 24, "speed_km_per_s": 3.2, "lifetime_ps": 17, "percent_of_heat": 2.1}, {"branch": 1, "at": "q = (0, 0, 1/7)", "equivalent_wavevectors": 2, "frequency_cm-1": 17, "speed_km_per_s": 3.0, "lifetime_ps": 18, "percent_of_heat": 1.4}, {"branch": 2, "at": "q = (0, 1/9, 1/7)", "equivalent_wavevectors": 2, "frequency_cm-1": 26, "speed_km_per_s": 3.1, "lifetime_ps": 16, "percent_of_heat": 1.4}, {"branch": 3, "at": "q = (0, 1/9, 1/7)", "equivalent_wavevectors": 2, "frequency_cm-1": 41, "speed_km_per_s": 4.5, "lifetime_ps": 6.6, "percent_of_heat": 1.2}, {"branch": 2, "at": "q = (0, 1/9, 0)", "equivalent_wavevectors": 2, "frequency_cm-1": 18, "speed_km_per_s": 2.6, "lifetime_ps": 17, "percent_of_heat": 1.2}], "heat_capacity_weighted_anharmonic_linewidth_percent_of_frequency": 6.3, "cubic_forces_at_classical_thermal_displacements_percent_of_harmonic": 20, "four_phonon_percent_of_heat_carrying_phonons_scattering": 16, "tunnelling_percent_of_conductivity": 30}, "ground_state": {"method": "r²SCAN", "program": "dft", "energy_above_hull_meV_per_atom": 57, "magnetic_order": "ferromagnetic", "kind_of_order_is_decided_in_this_method": false}, "notes_on_the_results": {"notes": ["The direction of the lowest principal value lies 39° from a.", "The conductivity would be 15% higher without four-phonon scattering, and unchanged in the relaxation-time approximation.", "Our own correction for the longest sound waves, which phono3py's mesh samples poorly, gives 8% of the conductivity.", "The grains' walls are taken to scatter every phonon. The conductivity in grains includes 0.54 W/(m K) of tunnelling, which was calculated again with the walls' scattering added to the modes' widths. The values by axis within one grain include tunnelling.", "Tunnelling isn't calculated again for the mean values without four-phonon scattering and with one isotope of each element, but is held at 0.54 W/(m K).", "By the fitted force constants, the lowest optical mode at Γ is 95 cm⁻¹, with 44% of its kinetic energy on Cu, 34% on F (12% on F1 and 10% on F2) and 20% on Sr; and the lowest mode of the waves that double the cell, at q = (1/2, 0, 0), is 53 cm⁻¹, with 52% of its kinetic energy on F (24% on F3 and 14% on F2) and 45% on Cu. A mode can be low because its atoms are heavy, so these shares needn't show which atom is held most loosely.", "At 300 K its phonons are strongly damped. Heat then also shifts their frequencies, which is left out, and can change the value by a third or more.", "A separate calculation of its harmonic spectrum, by frozen waves, found no imaginary mode at its own wavevectors.", "The remaining notes are on the crystal's structure and ground state.", "The magnetic order is undecided, since the lowest states are too close to rank with confidence.", "Without a U, the gap in r²SCAN of a compound with moments on an open d shell can be several times too narrow."]}, "run_times": {"this_property": ["Drawing of randomly displaced supercells: 2 s on 4 vCPUs (AMD EPYC).", "r²SCAN single point, 130 runs (spin-polarised): from 6 s (36 atoms, 2×2×2 k-mesh) to 27 s (60 atoms, 10 k-points) on 16 vCPUs (AMD EPYC), summing to 33 min.", "r²SCAN single point, 16 runs (spin-polarised): from 23 s (36 atoms, 6 k-points) to 31 s (48 atoms, 4 k-points) on 4 vCPUs (AMD EPYC), summing to 7.4 min.", "PBEsol+U single point, 4 runs (12 atoms, spin-polarised): from 9 s (32 k-points, light settings) to 17 s (60 k-points) on 4 vCPUs (AMD EPYC), summing to 46 s.", "PBEsol+U single point (12 atoms, 240 k-points, spin-polarised): 12 s on 16 vCPUs (AMD EPYC).", "PBEsol+U search for the lowest filling of the orbitals, 2 runs (12 atoms, 18 k-points, spin-polarised, light settings): 8 s each on 4 vCPUs (AMD EPYC).", "PBEsol+U relaxation (12 atoms, 60 k-points, spin-polarised, 5 steps): 11 s on 16 vCPUs (AMD EPYC).", "PBEsol+U single point with band energies, 2 runs (12 atoms, 240 k-points, spin-polarised): 16 s (bands at 53 k-points) and 22 s (bands at 216 k-points) on 16 vCPUs (AMD EPYC).", "PBEsol+U DFPT permittivity and Born charges with their ground state (12 atoms, 60 k-points, further k-points of its own for the field's response, spin-polarised): 24 s on 16 vCPUs (AMD EPYC).", "phono3py and FourPhonon, phonon Boltzmann transport with three-phonon scattering and randomly sampled four-phonon processes, after a fit of force constants to given forces (12 atoms, 693 three-phonon q-points): 8.1 min on 16 vCPUs (AMD EPYC).", "Together these used 12 vCPU-hours."]}}